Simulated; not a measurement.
{"material": "P-6m2 WC(10-10) on Fm-3m TaN(100)", "family": "joints between two conductors", "design": {"substrate": "TaN Fm-3m", "film": "WC", "fit": 1}, "method": "One abrupt interface between two stoichiometric slabs in vacuum, at 0 K, with the film strained to the substrate. Indices are on the axes of each space group's standard setting. Each crystal was relaxed beforehand in r²SCAN+rVV10 in VASP. The learned potential PET-MAD ranked its faces and endings, and with D3 chose the arrangement, and but for magnetic metals and some other magnets set the film's thinning and inner displacements and each slab's far face, which DFT holds as they are. r²SCAN+rVV10 in our DFT code (PAW, 480 eV, dipole correction) relaxed up to 6 Å on each side of the interface, and the same atoms of each slab alone, for up to three pairs of endings. The values are those of the pair with the highest work of separation less the cost of its two cuts, which is the potential's less what the bare slabs gain in DFT.", "check_against_measurements": {"summary": "The works were compared with published values for 30 pairs. The 6 pairs of solid elements, whose values rest on estimated surface energies, were 0.27 J/m² off (root mean square), but the 24 of a metal on a carbide, nitride or boride, mostly measured as liquid drops and then raised by 28% (the median by which the solid metals' calculated surface energies exceed their liquids' measured surface tensions), were 1.3 J/m² too high on average, and their differences hardly beat predicting none (1.15 against 1.26 J/m²). The work functions of 41 faces, nearly all of elements, were 0.31 eV off, and 0.11 eV too low on average. Works between other compounds, and the distance, are unchecked. About a fifth of the library was added after this comparison: most of its magnets, ordered alloys and semimetals, every crystal of over 24 atoms, and those with Pr, Nd or a noble gas.", "properties": {"work of separation": {"bar": "missed, with an error in a change of 1.18 J/m², against a bar of 0.45 and 1.44 for predicting no change", "least_change_taken_as_resolved": "1.45 J/m²"}, "contact potential": {"bar": "missed, with an error in a change of 0.41 eV, against a bar of 0.30 and 0.82 for predicting no change", "least_change_taken_as_resolved": "0.45 eV"}}}, "warnings": ["Nothing tests how far the two crystals would react in time, or whether this interface could be grown. Other faces, endings or oxygen contents can give very different values."], "substrate": {"formula": "TaN", "space_group": "Fm-3m", "lattice_lengths_A": [4.389, 4.389, 4.389], "face": "(100)", "cells_in_the_ending": 1, "outer_planes_before_relaxing": "TaN, TaN at 2.2 Å", "on_the_relaxed_bare_face": "each element's outermost atom lies at a depth of 0.0 Å for N and 0.4 Å for Ta", "bare_work_function_eV": 3.04}, "film": {"formula": "WC", "space_group": "P-6m2", "lattice_lengths_A": [2.905, 2.905, 2.833], "face": "(10-10)", "cells_in_the_ending": 1, "outer_planes_before_relaxing": "C, W at 0.8 Å, C at 2.5 Å", "on_the_relaxed_bare_face": "each element's outermost atom lies at a depth of 0.0 Å for C and 0.7 Å for W", "note": "The lattice lengths are the unstrained crystal's, and the bare levels the strained film's.", "bare_work_function_eV": 5.61}, "fit": "5 cells of WC(10-10) on 4 of TaN(100), with [2-423] along [011], in 38.5 Å² and 98 atoms; the film is strained by −2.0% and −4.5% in the plane and +1.9% along its normal", "values": {"work_of_separation_J_per_m2": 4.44, "shortest_distance_across_A": 2.0, "contact_potential_eV": 2.57}, "standard_errors": {}, "definitions": {"work_of_separation_J_per_m2": "The energy to part the interface into two relaxed slabs, with the film still strained.", "shortest_distance_across_A": "The shortest distance between an atom of the substrate and one of the film.", "contact_potential_eV": "The film's work function less the substrate's, on the bare faces that join."}, "search": ["the learned potential PET-MAD, with D3's dispersion, relaxed 32 placings, and has a work of separation of 3.97 J/m² for this one", "TaN ends, before relaxing and in one cell of its face, in TaN, TaN at 2.2 Å", "WC ends, before relaxing and in one cell of its face, in C, W at 0.8 Å, C at 2.5 Å"], "other_endings": [], "bonding": "shortest distance across 2.00 Å (C–Ta, the film's atom first); contacts within 1.17 times their covalent radii and 0.7 Å of both atoms' shortest: C–Ta 18.2 per nm² at 2.00–2.51 Å, W–Ta 5.2 per nm² at 2.73–2.87 Å", "structure": {"cell_A": [[6.206, 0.0, 0.0], [0.0, 6.206, 0.0], [0.0, 0.0, 38.4]], "symbols": "Ta N Ta N Ta N Ta N Ta N Ta N Ta N Ta N Ta N Ta N Ta N Ta N Ta N Ta N Ta N Ta N Ta N Ta N Ta N Ta N Ta N Ta N Ta N Ta N W C W C W C W C W C W C W C W C W C W C W C W C W C W C W C W C W C W C W C W C W C W C W C W C W C", "substrate_atoms": 48, "positions_from_the_learned_potential_A": [[1.27, 1.45, 7.27], [5.93, 6.11, 6.91], [5.97, 6.13, 9.19], [1.31, 1.48, 9.45], [1.26, 1.46, 11.66], [5.91, 6.11, 11.45], [6.11, 6.09, 13.73], [1.22, 1.68, 13.76], [1.35, 1.43, 15.92], [5.9, 6.2, 15.97], [5.89, 6.18, 18.62], [1.33, 1.43, 18.0], [1.27, 4.55, 7.27], [5.93, 3.0, 6.91], [5.97, 3.02, 9.19], [1.31, 4.58, 9.45], [1.26, 4.57, 11.66], [5.91, 3.01, 11.45], [5.9, 3.21, 13.74], [1.48, 4.53, 13.77], [1.23, 4.65, 15.93], [6.01, 2.99, 16.01], [6.02, 2.84, 18.64], [1.29, 4.65, 18.01], [4.38, 1.45, 7.27], [2.83, 6.11, 6.91], [2.87, 6.13, 9.19], [4.42, 1.48, 9.45], [4.36, 1.46, 11.66], [2.8, 6.11, 11.45], [2.79, 0.11, 13.73], [4.58, 1.42, 13.75], [4.34, 1.57, 15.91], [2.9, 6.1, 15.97], [2.89, 6.14, 18.52], [4.32, 1.54, 17.98], [4.38, 4.55, 7.27], [2.83, 3.0, 6.91], [2.87, 3.02, 9.19], [4.42, 4.58, 9.45], [4.36, 4.57, 11.66], [2.8, 3.01, 11.45], [3.01, 2.99, 13.74], [4.32, 4.79, 13.76], [4.47, 4.53, 15.92], [2.8, 3.1, 16.0], [2.81, 3.22, 18.64], [4.47, 4.59, 17.99], [3.2, 2.24, 31.49], [1.34, 2.86, 30.69], [1.96, 1.62, 29.0], [2.58, 3.48, 28.12], [3.2, 2.24, 26.43], [1.34, 2.86, 25.55], [1.97, 1.62, 23.86], [2.58, 3.48, 22.97], [3.2, 2.23, 21.3], [1.35, 2.9, 20.35], [0.72, 1.0, 31.49], [5.06, 1.62, 30.69], [5.68, 0.38, 29.0], [0.1, 2.24, 28.12], [0.72, 1.0, 26.43], [5.07, 1.62, 25.55], [5.69, 0.38, 23.86], [0.11, 2.24, 22.98], [0.73, 1.0, 21.31], [5.15, 1.62, 20.42], [4.44, 5.96, 31.49], [2.58, 0.37, 30.69], [3.2, 5.34, 29.0], [3.82, 1.0, 28.12], [4.45, 5.96, 26.43], [2.59, 0.38, 25.55], [3.2, 5.34, 23.86], [3.84, 0.99, 22.98], [4.45, 5.97, 21.25], [2.57, 0.38, 20.48], [1.96, 4.72, 31.49], [0.1, 5.34, 30.69], [0.72, 4.1, 29.0], [1.34, 5.96, 28.12], [1.96, 4.72, 26.43], [0.1, 5.34, 25.55], [0.72, 4.1, 23.86], [1.34, 5.96, 22.99], [1.97, 4.72, 21.3], [0.09, 5.35, 20.48], [5.68, 3.48, 31.49], [3.82, 4.1, 30.69], [4.44, 2.86, 29.0], [5.06, 4.72, 28.12], [5.69, 3.48, 26.43], [3.83, 4.1, 25.55], [4.45, 2.86, 23.86], [5.06, 4.73, 22.98], [5.69, 3.49, 21.31], [3.8, 4.05, 20.47]], "relaxed_positions_A": [[1.27, 1.45, 7.27], [5.93, 6.11, 6.91], [5.97, 6.13, 9.19], [1.31, 1.48, 9.45], [1.26, 1.46, 11.66], [5.91, 6.11, 11.45], [6.04, 6.0, 13.74], [1.08, 1.66, 13.74], [1.31, 1.41, 15.86], [5.88, 6.16, 15.99], [5.84, 6.11, 18.57], [1.26, 1.39, 17.98], [1.27, 4.55, 7.27], [5.93, 3.0, 6.91], [5.97, 3.02, 9.19], [1.31, 4.58, 9.45], [1.26, 4.57, 11.66], [5.91, 3.01, 11.45], [5.81, 3.14, 13.74], [1.46, 4.38, 13.75], [1.22, 4.62, 15.87], [5.98, 2.99, 16.02], [5.99, 2.84, 18.6], [1.26, 4.62, 17.99], [4.38, 1.45, 7.27], [2.83, 6.11, 6.91], [2.87, 6.13, 9.19], [4.42, 1.48, 9.45], [4.36, 1.46, 11.66], [2.8, 6.11, 11.45], [2.7, 0.04, 13.74], [4.56, 1.28, 13.73], [4.33, 1.55, 15.84], [2.87, 6.09, 15.97], [2.88, 6.16, 18.49], [4.32, 1.52, 17.94], [4.38, 4.55, 7.27], [2.83, 3.0, 6.91], [2.87, 3.02, 9.19], [4.42, 4.58, 9.45], [4.36, 4.57, 11.66], [2.8, 3.01, 11.45], [2.93, 2.91, 13.75], [4.18, 4.76, 13.74], [4.43, 4.51, 15.87], [2.77, 3.06, 16.03], [2.78, 3.14, 18.58], [4.44, 4.55, 17.96], [3.18, 2.16, 31.43], [1.32, 2.78, 30.63], [1.95, 1.54, 28.94], [2.57, 3.4, 28.06], [3.19, 2.16, 26.37], [1.33, 2.78, 25.49], [1.95, 1.54, 23.81], [2.57, 3.4, 22.93], [3.19, 2.14, 21.24], [1.35, 2.84, 20.29], [0.7, 0.92, 31.43], [5.05, 1.54, 30.63], [5.67, 0.3, 28.94], [0.08, 2.16, 28.06], [0.71, 0.92, 26.37], [5.05, 1.54, 25.49], [5.67, 0.3, 23.81], [0.09, 2.16, 22.93], [0.72, 0.93, 21.27], [5.18, 1.53, 20.36], [4.43, 5.89, 31.43], [2.56, 0.3, 30.63], [3.19, 5.27, 28.94], [3.81, 0.92, 28.06], [4.43, 5.89, 26.37], [2.57, 0.3, 25.49], [3.19, 5.27, 23.8], [3.82, 0.92, 22.92], [4.43, 5.89, 21.2], [2.55, 0.28, 20.43], [1.94, 4.64, 31.43], [0.08, 5.26, 30.63], [0.7, 4.02, 28.94], [1.32, 5.89, 28.06], [1.95, 4.65, 26.37], [0.09, 5.27, 25.49], [0.7, 4.02, 23.8], [1.32, 5.89, 22.94], [1.96, 4.64, 21.25], [0.07, 5.31, 20.44], [5.67, 3.4, 31.43], [3.8, 4.02, 30.63], [4.43, 2.78, 28.94], [5.05, 4.64, 28.06], [5.67, 3.4, 26.37], [3.81, 4.02, 25.49], [4.43, 2.78, 23.8], [5.04, 4.65, 22.93], [5.67, 3.42, 21.25], [3.76, 3.97, 20.42]], "largest_force_eV_per_A": 0.061}, "run_times": ["structure search with the learned potential PET-MAD and D3 (98 atoms): 121 s on 16 vCPUs (AMD EPYC).", "r²SCAN+rVV10 relaxation of a slab in our DFT code, 3 runs (48 to 98 atoms): 69 to 531 s each on 16 vCPUs (AMD EPYC, Intel Xeon).", "r²SCAN+rVV10 single point of a slab in our DFT code, 3 runs (48 to 98 atoms): 58 to 254 s each on 16 vCPUs (AMD EPYC, Intel Xeon)."]}